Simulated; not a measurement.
{"formula": "ScWN3", "space_group": "P2_1/m", "property": "infrared spectrum", "method": {"name": "r²SCAN, from the harmonic vibrations at Γ and the Born charges", "program": "dft", "known_error": "In our tests of r²SCAN on 200 measured infrared and Raman lines of 41 crystals, half of the frequencies were within 1.6% and nine in ten within 7%, soft ones worst, but no intensity was compared with a measurement."}, "notes": ["By symmetry, the optical modes are 10Ag + 5Bg, seen in Raman spectra alone; and 4Au + 8Bu, seen in infrared spectra alone.", "Only a few kinds of bond are examined in naming a mode's motion, so it may also stretch others.", "The lines are at their harmonic, transverse frequencies. Stability away from Γ wasn't calculated. Intensities are areas, averaged over directions and for a mole of the formula as it's written. A relative one has the largest as 100, and is null where symmetry forbids the line. Brackets give the direction of the field that is absorbed. Only the main shares of the kinetic energy are given.", "The values leave out spin–orbit coupling.", "The remaining notes are on the crystal's structure and ground state.", "The gap in r²SCAN is typically 20 to 30% too narrow, by our tests."], "structure": {"cell": {"a": 5.458, "b": 3.319, "c": 7.559, "beta": 99.1}, "sites": [["Sc", "2e", 0.2328, 0.25, 0.4198], ["W", "2e", 0.3237, 0.25, 0.8229], ["N", "2e", 0.0397, 0.25, 0.6559], ["N", "2e", 0.5338, 0.25, 0.654], ["N", "2e", 0.6948, 0.25, 0.0559]], "relaxed_in": "r²SCAN", "starting_structure": "a calculated one from the Alexandria database"}, "values": {"infrared_active_lines": 12, "strongest_line_cm-1": 633, "its_intensity_km_per_mol": 4221, "total_intensity_km_per_mol": 11114, "highest_polar_longitudinal_frequency_cm-1": 977, "lines": [{"frequency_cm-1": 80, "symmetry": "Ag", "relative_intensity": null, "raman_active": true, "kinetic_energy": "W 88%"}, {"frequency_cm-1": 109, "symmetry": "Bg", "relative_intensity": null, "raman_active": true, "kinetic_energy": "W 91%"}, {"frequency_cm-1": 146, "symmetry": "Bu (⊥ b)", "relative_intensity": 9, "raman_active": false, "kinetic_energy": "N 61%, Sc 34%"}, {"frequency_cm-1": 154, "symmetry": "Au (∥ b)", "relative_intensity": 1, "raman_active": false, "kinetic_energy": "Sc 62%, W 23%, N 16%"}, {"frequency_cm-1": 156, "symmetry": "Ag", "relative_intensity": null, "raman_active": true, "kinetic_energy": "W 84%"}, {"frequency_cm-1": 232, "symmetry": "Bg", "relative_intensity": null, "raman_active": true, "kinetic_energy": "Sc 94%"}, {"frequency_cm-1": 236, "symmetry": "Bu (⊥ b)", "relative_intensity": 8, "raman_active": false, "kinetic_energy": "Sc 43%, N 41%, W 16%"}, {"frequency_cm-1": 275, "symmetry": "Ag", "relative_intensity": null, "raman_active": true, "kinetic_energy": "Sc 95%"}, {"frequency_cm-1": 295, "symmetry": "Ag", "relative_intensity": null, "raman_active": true, "kinetic_energy": "Sc 95%"}, {"frequency_cm-1": 303, "symmetry": "Au (∥ b)", "relative_intensity": 4, "raman_active": false, "kinetic_energy": "N 99%"}, {"frequency_cm-1": 323, "symmetry": "Bu (⊥ b)", "relative_intensity": 9, "raman_active": false, "kinetic_energy": "Sc 59%, N 30%"}, {"frequency_cm-1": 335, "symmetry": "Bu (⊥ b)", "relative_intensity": 8, "raman_active": false, "kinetic_energy": "N 66%, Sc 23%"}, {"frequency_cm-1": 351, "symmetry": "Ag", "relative_intensity": null, "raman_active": true, "kinetic_energy": "N 99%"}, {"frequency_cm-1": 384, "symmetry": "Bg", "relative_intensity": null, "raman_active": true, "kinetic_energy": "N 100%"}, {"frequency_cm-1": 429, "symmetry": "Au (∥ b)", "relative_intensity": 8, "raman_active": false, "kinetic_energy": "N 78%, Sc 21%"}, {"frequency_cm-1": 434, "symmetry": "Bg", "relative_intensity": null, "raman_active": true, "kinetic_energy": "N 95%"}, {"frequency_cm-1": 449, "symmetry": "Ag", "relative_intensity": null, "raman_active": true, "kinetic_energy": "N 96%"}, {"frequency_cm-1": 512, "symmetry": "Bu (⊥ b)", "relative_intensity": 24, "raman_active": false, "kinetic_energy": "N 88%"}, {"frequency_cm-1": 536, "symmetry": "Ag", "relative_intensity": null, "raman_active": true, "kinetic_energy": "N 100%"}, {"frequency_cm-1": 615, "symmetry": "Ag", "relative_intensity": null, "raman_active": true, "kinetic_energy": "N 92%"}, {"frequency_cm-1": 621, "symmetry": "Bu (⊥ b)", "relative_intensity": 13, "raman_active": false, "kinetic_energy": "N 93%"}, {"frequency_cm-1": 633, "symmetry": "Au (∥ b)", "relative_intensity": 100, "raman_active": false, "kinetic_energy": "N 92%", "motion": "stretches W–N"}, {"frequency_cm-1": 672, "symmetry": "Bu (⊥ b)", "relative_intensity": 63, "raman_active": false, "kinetic_energy": "N 91%", "motion": "stretches W–N"}, {"frequency_cm-1": 740, "symmetry": "Bg", "relative_intensity": null, "raman_active": true, "kinetic_energy": "N 96%", "motion": "stretches W–N"}, {"frequency_cm-1": 748, "symmetry": "Ag", "relative_intensity": null, "raman_active": true, "kinetic_energy": "N 91%", "motion": "stretches W–N"}, {"frequency_cm-1": 926, "symmetry": "Bu (⊥ b)", "relative_intensity": 16, "raman_active": false, "kinetic_energy": "N 98%", "motion": "stretches W–N"}, {"frequency_cm-1": 974, "symmetry": "Ag", "relative_intensity": null, "raman_active": true, "kinetic_energy": "N 97%", "motion": "stretches W–N"}]}, "ground_state": {"method": "r²SCAN", "program": "dft", "energy_above_hull_meV_per_atom": 28, "magnetic_order": "none"}, "notes_on_the_results": {"notes": ["The Born charges, as means over directions and each element's atoms, are 3.79 for Sc, 6.08 for W and −3.29 for N. A line's dipole needn't follow from the mean Born charges, since their principal values run from 3.03 to 4.93 for Sc, from 3.90 to 7.72 for W and from −7.24 to −0.84 for N."]}, "run_times": {"this_property": ["r²SCAN DFPT Γ-point phonons, permittivity and Born charges with their ground state (10 atoms, 168 k-points, further k-points of its own for the field's response): 91 s on 16 vCPUs (Intel Xeon)."]}}